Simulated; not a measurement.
{"formula": "PdTe2", "space_group": "Pnma", "property": "plasma frequency and Fermi velocity", "method": {"name": "r²SCAN+rVV10", "program": "The DFT code and BoltzTraP2 26.3.1", "known_error": "In our tests on 28 metals, its plasma frequencies missed the measured ones by 13% in the median and were mostly too high, most of all in the magnets Fe and FeSn, at 1.7 and 2.6 times the measured."}, "notes": ["BoltzTraP2 interpolated the bands from 2145 irreducible k-points. The sums over the Fermi surface are at 300 K, without spin–orbit coupling. The plasma frequency is Drude's, unscreened. All electrons are taken to have one mean free path λ, which isn't calculated. Correlations that make electrons heavier are left out."], "values": {"plasma_frequency_eV": 3.84, "rms_fermi_velocity_1e5_m_per_s": 5.78, "resistivity_times_mean_free_path_1e-16_ohm_m2": 20.3, "lowest_plasma_frequency_eV": 3.57, "highest_plasma_frequency_eV": 4.09, "resistivity_times_mean_free_path_along_best_axis_1e-16_ohm_m2": 18.5, "resistivity_times_mean_free_path_along_worst_axis_1e-16_ohm_m2": 24.3}, "measured": ["Measured on PdTe2 (P-3m1): plasma energy 4.5 eV (in the basal plane, 10 K, infrared reflectivity).", "Measured on Te2Pd (P-3m1): plasma energy 4.5 eV (roughly, in the basal plane, at a low temperature, from the optical conductivity's spectral weight, on a single crystal)."], "structure": {"cell": {"a": 14.05, "b": 4.065, "c": 5.226}, "sites": [["Pd", "4c", 0.1285, 0.25, 0.0092], ["Te", "4c", 0.3072, 0.25, 0.7951], ["Te", "4c", 0.4511, 0.25, 0.2403]], "relaxed_in": "r²SCAN+rVV10", "starting_structure": "a calculated one from the Alexandria database"}, "ground_state": {"method": "r²SCAN+rVV10", "program": "dft", "energy_above_hull_meV_per_atom": 21, "magnetic_order": "none"}, "notes_on_the_results": {"notes": ["The plasma frequency is 4.09 eV along a, 3.84 along b and 3.57 along c, with a root mean square of 3.84. On their own k-mesh, these sums have 0.42 states per eV and atom at the Fermi level.", "The resistivity times λ is 18.5 × 10⁻¹⁶ Ω m² along a, 19.0 along b and 24.3 along c, with a harmonic mean of 20.3.", "The remaining notes are on the crystal's structure and ground state.", "The crystal lies 21 meV per atom above another structure of this formula, a measured one (COD 2004955) in space group P-3m1."]}, "run_times": {"this_property": ["r²SCAN+rVV10 single point with band energies, 11 runs (12 atoms, 140 k-points): from 12 s (bands at 60 k-points) to 67 s (bands at 320 k-points) on 16 vCPUs, summing to 5.6 min.", "BoltzTraP2, band interpolation and Boltzmann transport, 5 runs (12 atoms): from 4 s (7 bands, 60 irreducible k-points) to 22 s (10 bands, 2,145 irreducible k-points) on 4 vCPUs (AMD EPYC), summing to 42 s.", "Together these used 93 vCPU-minutes."]}}